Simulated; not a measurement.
{"formula": "V3AlC", "space_group": "Pnma", "property": "plasma frequency and Fermi velocity", "method": {"name": "r²SCAN", "program": "The DFT code and BoltzTraP2 26.3.1", "known_error": "In our tests on 28 metals, its plasma frequencies missed the measured ones by 13% in the median and were mostly too high, most of all in the magnets Fe and FeSn, at 1.7 and 2.6 times the measured."}, "notes": ["BoltzTraP2 interpolated the bands from 1026 irreducible k-points. The sums over the Fermi surface are at 300 K, without spin–orbit coupling. The plasma frequency is Drude's, unscreened. All electrons are taken to have one mean free path λ, which isn't calculated. Correlations that make electrons heavier are left out.", "These are the figures of the magnetic order that is given, and can change much with that order."], "caution": "The crystal's structure or ground state is in some doubt; see the notes after the results.", "structure": {"cell": {"a": 8.796, "b": 2.999, "c": 9.222}, "sites": [["V", "4c", 0.0775, 0.25, 0.2497], ["V", "4c", 0.1793, 0.25, 0.7142], ["V", "4c", 0.3739, 0.25, 0.4724], ["Al", "4c", 0.375, 0.25, 0.983], ["C", "4c", 0.0216, 0.25, 0.8661]], "relaxed_in": "r²SCAN", "starting_structure": "a calculated one from the Alexandria database"}, "values": {"plasma_frequency_eV": 2.09, "rms_fermi_velocity_1e5_m_per_s": 1.66, "resistivity_times_mean_free_path_1e-16_ohm_m2": 21.1, "lowest_plasma_frequency_eV": 1.42, "highest_plasma_frequency_eV": 2.65, "resistivity_times_mean_free_path_along_best_axis_1e-16_ohm_m2": 14.6, "resistivity_times_mean_free_path_along_worst_axis_1e-16_ohm_m2": 35.8}, "ground_state": {"method": "r²SCAN", "program": "dft", "energy_above_hull_meV_per_atom": 119, "magnetic_order": "antiferromagnetic", "kind_of_order_is_decided_in_this_method": false}, "notes_on_the_results": {"notes": ["The plasma frequency is 2.65 eV along b, 2.02 along a and 1.42 along c, with a root mean square of 2.09. On their own k-mesh, these sums have 0.74 states per eV and atom at the Fermi level.", "The resistivity times λ is 14.6 × 10⁻¹⁶ Ω m² along b, 21.8 along a and 35.8 along c, with a harmonic mean of 21.1.", "The remaining notes are on the crystal's structure and ground state.", "The magnetic order is undecided, since the lowest states are too close to rank with confidence. DFT often gives a metal weak moments that the real one lacks, so this one's may not be real."]}, "run_times": {"this_property": ["r²SCAN single point with band energies, 8 runs (20 atoms, 352 k-points, spin-polarised): from 82 s (bands at 168 k-points) to 2.7 min (bands at 396 k-points) on 16 vCPUs (AMD EPYC), summing to 19 min.", "BoltzTraP2, band interpolation and Boltzmann transport, 4 runs (20 atoms, 26 bands): from 6 s (70 irreducible k-points) to 10 s (1,026 irreducible k-points) on 4 vCPUs, summing to 32 s.", "Together these used 5.0 vCPU-hours."]}}